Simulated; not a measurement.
{"formula": "Sc3Pt2Zn9", "space_group": "Immm", "property": "plasma frequency and Fermi velocity", "method": {"name": "r²SCAN", "program": "The DFT code and BoltzTraP2 26.3.1", "known_error": "In our tests on 28 metals, its plasma frequencies missed the measured ones by 13% in the median and were mostly too high, most of all in the magnets Fe and FeSn, at 1.7 and 2.6 times the measured."}, "notes": ["BoltzTraP2 interpolated the bands from 2875 irreducible k-points. The sums over the Fermi surface are at 300 K, without spin–orbit coupling. The plasma frequency is Drude's, unscreened. All electrons are taken to have one mean free path λ, which isn't calculated. Correlations that make electrons heavier are left out."], "structure": {"cell": {"a": 4.166, "b": 8.547, "c": 12.597}, "sites": [["Sc", "2a", 0, 0, 0], ["Sc", "4i", 0, 0, 0.3086], ["Pt", "4h", 0, 0.196, 0.5], ["Zn", "2d", 0.5, 0, 0.5], ["Zn", "8l", 0, 0.2775, 0.1309], ["Zn", "8l", 0, 0.3596, 0.3268]], "relaxed_in": "r²SCAN", "starting_structure": "a calculated one from the Alexandria database"}, "values": {"plasma_frequency_eV": 3.69, "rms_fermi_velocity_1e5_m_per_s": 4.43, "resistivity_times_mean_free_path_1e-16_ohm_m2": 17.4, "lowest_plasma_frequency_eV": 2.78, "highest_plasma_frequency_eV": 4.76, "resistivity_times_mean_free_path_along_best_axis_1e-16_ohm_m2": 11.1, "resistivity_times_mean_free_path_along_worst_axis_1e-16_ohm_m2": 31.2}, "ground_state": {"method": "r²SCAN", "program": "dft", "energy_above_hull_meV_per_atom": 58, "magnetic_order": "none"}, "notes_on_the_results": {"notes": ["The plasma frequency is 4.76 eV along a, 3.23 along b and 2.78 along c, with a root mean square of 3.69. On their own k-mesh, these sums have 0.42 states per eV and atom at the Fermi level.", "The resistivity times λ is 11.1 × 10⁻¹⁶ Ω m² along a, 20.0 along b and 31.2 along c, with a harmonic mean of 17.4."]}, "run_times": {"this_property": ["r²SCAN single point with band energies, 10 runs (14 atoms, 288 k-points): from 16 s (bands at 64 k-points) to 86 s (bands at 1,438 k-points) on 16 vCPUs (Intel Xeon), summing to 7.1 min.", "BoltzTraP2, band interpolation and Boltzmann transport, 5 runs (14 atoms): from 3 s (7 bands, 64 irreducible k-points) to 66 s (8 bands, 2,875 irreducible k-points) on 4 vCPUs (AMD EPYC), summing to 91 s.", "Together these used 2.0 vCPU-hours."]}}